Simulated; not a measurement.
{"material": "amorphous As₂₉Te₅₆Se₁₅", "nominal_atomic_percent": {"As": 29.0, "Se": 15.0, "Te": 56.0}, "how_its_cells_were_made": "A learned potential (a NEP) cooled 6 melts of about 100 atoms (starting temperature 1200 K) at 0.7 K/ps, under 0.3 GPa, and another, PET-MAD, annealed them. VASP, in r²SCAN+rVV10 without spin, then relaxed each glass's atoms and volume at 0 K. The melts were cooled under a load, which was chosen to bring six trial glasses near their measured densities. So fast a quench leaves more disorder than a real glass has, and the composition may really crystallise or unmix.", "cell": "Number 5 of 6. One cell's values scatter about the glass's.", "atoms_in_the_cell": {"As": 28, "Se": 15, "Te": 55}, "structure": {"method": "A learned potential's quench, last relaxed in r²SCAN+rVV10 by our DFT code.", "cubic_cell_side_angstrom": 14.662, "positions_angstrom": {"As": [[10.23, 0.71, 1.96], [10.58, 2.52, 11.09], [13.5, 8.51, 11.0], [11.24, 1.1, 7.97], [5.62, 10.54, 10.71], [11.41, 7.34, 2.02], [7.33, 0.98, 9.12], [8.05, 2.05, 6.97], [8.75, 9.0, 1.94], [4.61, 6.61, 10.87], [11.46, 10.65, 7.34], [0.66, 12.77, 10.45], [1.85, 10.96, 6.58], [8.71, 12.54, 0.76], [4.96, 8.69, 5.75], [10.08, 3.34, 7.61], [9.14, 2.4, 13.14], [3.46, 8.41, 12.31], [3.63, 2.13, 0.73], [0.25, 1.44, 7.94], [6.79, 8.6, 9.61], [12.18, 3.98, 0.18], [0.29, 11.68, 1.88], [8.46, 10.08, 8.57], [13.62, 9.4, 6.8], [10.98, 1.1, 14.28], [9.52, 10.64, 10.74], [1.75, 0.13, 6.38]], "Se": [[11.55, 7.92, 12.29], [14.37, 11.41, 5.51], [6.4, 13.2, 0.21], [10.31, 8.64, 7.99], [13.1, 1.48, 6.39], [9.3, 0.34, 10.22], [0.69, 9.8, 8.42], [13.23, 5.92, 1.27], [5.02, 10.18, 7.51], [3.69, 1.46, 7.0], [5.42, 9.69, 12.94], [2.36, 12.98, 7.84], [2.31, 11.18, 11.12], [13.12, 13.17, 1.35], [9.48, 4.23, 9.78]], "Te": [[11.1, 11.58, 3.22], [2.12, 13.63, 2.05], [7.03, 10.59, 3.19], [5.64, 4.02, 4.0], [3.38, 1.59, 3.41], [10.26, 13.38, 13.47], [0.52, 6.82, 12.32], [1.06, 2.88, 4.06], [1.36, 11.13, 14.06], [2.54, 9.67, 3.11], [11.58, 2.62, 3.19], [12.86, 0.24, 10.91], [7.87, 6.1, 7.47], [12.0, 9.52, 14.23], [3.21, 4.46, 11.37], [6.48, 5.85, 12.5], [9.67, 0.1, 6.14], [14.61, 1.5, 0.01], [6.45, 13.3, 8.27], [7.51, 12.35, 11.17], [8.4, 7.57, 11.49], [3.52, 12.08, 3.96], [5.31, 4.09, 1.15], [13.42, 5.19, 5.64], [10.9, 6.31, 4.54], [3.17, 5.68, 4.31], [14.04, 0.7, 2.82], [11.73, 11.69, 9.8], [8.7, 10.19, 14.22], [13.06, 6.95, 8.93], [0.09, 8.61, 14.58], [14.04, 12.98, 12.75], [14.55, 2.36, 11.66], [2.23, 0.3, 10.69], [9.64, 4.69, 14.34], [12.78, 9.27, 3.33], [1.57, 3.68, 0.43], [6.3, 14.47, 2.41], [5.62, 1.17, 12.65], [4.93, 8.37, 1.71], [7.36, 7.6, 5.26], [1.25, 3.85, 7.34], [5.95, 4.16, 7.11], [3.98, 13.46, 12.2], [9.18, 4.18, 3.84], [7.44, 6.89, 1.28], [5.35, 2.64, 10.33], [3.84, 6.55, 6.85], [7.93, 2.0, 1.76], [12.51, 4.35, 12.18], [0.5, 7.22, 4.73], [3.33, 7.06, 14.58], [5.48, 14.63, 5.96], [0.99, 5.77, 9.52], [9.05, 11.16, 5.06]]}}, "density": {"method": "The volume that VASP's r²SCAN+rVV10 gave after the learned potential's quench.", "known_error": "It was about 4% under the measured density in 32 chalcogenide glasses and films.", "g_per_cm3": 5.43}, "thermal_conductivity": {"method": "Calculated by the harmonic theory of Allen and Feldman, in r²SCAN+rVV10 without spin, by our plane-wave PAW DFT code. That relaxed the cell's atoms again at its volume, to 0.003 eV/Å, and found its force constants by perturbation theory, at 300 eV and Γ. They were interpolated to 4×4×4 wavevectors. The long-ranged forces of the Born charges are left out in this cell, where the filled and empty levels at that k-point, which may be a defect's, lie within 0.5 eV, and the levels there are smeared by 0.05 eV. A mode's diffusivity sums its couplings to the others by the heat flux, and we gave that sum's delta function a Gaussian's standard deviation of 0.3 meV, which is four spacings of the lower half of the modes. The modes have Bose–Einstein statistics, and the structure is frozen at every temperature. Anharmonicity, the long free paths of sound waves, any electrons' heat and a film's interfaces are left out.", "known_error": "It usually reads low, and it failed its check on changes. For about 35 chalcogenide glasses and films at room temperature, it gave a median of about 0.75 of the measured value, and 0.6 to 1.15 for eight in ten. Most bulk selenides read about 0.7, as did Ge₂Sb₂Te₅, the best-measured film, while one laboratory's films and two Te-rich glasses mostly read high. It followed the changes among bulk Ge–Ga–Se glasses, but among like tellurides it did worse than assuming none. Other temperatures are unchecked, and many such glasses soften or crystallise below 600 K.", "at_300_k_w_per_m_k": 0.141, "along_x_y_and_z_at_300_k_w_per_m_k": [0.16, 0.138, 0.125], "by_temperature_w_per_m_k": {"100 K": 0.133, "150 K": 0.138, "200 K": 0.14, "250 K": 0.14, "300 K": 0.141, "400 K": 0.141, "500 K": 0.142, "600 K": 0.142}}, "run_times": ["r²SCAN+rVV10 relaxation, perturbation theory and Allen–Feldman sums in our DFT code (98 atoms): 1,183 s on 16 vCPUs (AMD EPYC)."]}